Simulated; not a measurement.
{"formula": "Cr2NiRu", "space_group": "I4/mmm", "property": "relaxed structure and formation energy", "method": {"name": "r²SCAN", "program": "dft", "known_error": "On magnetic metals in our tests, it missed measured formation enthalpies by 0.08 eV per atom and volumes by 2% on average. Its competing phases and elements may have used any of our builds. Put on one zero, their energies agreed within 0.13 meV per atom in nine of ten, but about one magnetic run in fifty ended in another state."}, "notes": ["A learned potential took the relaxation's first steps, and DFT finished it. No distortion of lower symmetry was looked for, except any that an order of spins or orbitals brings, so the crystal may be unstable against one.", "The hull is built from a list of measured and predicted phases of these elements, in the same method. Most of those were relaxed by a learned potential and then loosely by DFT, which in a few left the potential's cell as it was.", "In our tests the cohesive energies of 22 transition metals missed by 0.4 eV per atom on average, and a compound carries its elements' errors in proportion.", "The states at the Fermi level are averaged over about 0.1 eV.", "The formation energy is relative to antiferromagnetic bcc Cr, ferromagnetic fcc Ni and hcp Ru.", "Our list of phases has no other structure of this formula, so none was compared.", "r²SCAN puts the magnetic metals Cr, Fe and Co too low in energy beside many of their compounds, so one that has been made can seem unstable, most of all where that element is among its competing phases. In our tests, the formation energies of CoSb, Co₂P, Zr₂Co, HfCo₂, FeGe, FeSi and Cr₃Si lay about 0.1 to 0.2 eV per atom above measured ones, but those of Pt's alloys with Cr or Fe (CrPt₃, FePt, FePt₃ and Fe₃Pt) lay about as far below.", "r²SCAN can give a metal moments that are too large, or that the real one lacks, and can choose the wrong order.", "r²SCAN's large moments on Cr made several metals' volumes over 5% too large in our tests."], "values": {"formation_energy_eV_per_atom": 0.083, "energy_above_hull_meV_per_atom": 83, "cohesive_energy_eV_per_atom": 4.4, "band_gap_eV": 0.0, "states_at_fermi_level_per_eV_per_atom": 1.05, "unenhanced_sommerfeld_coefficient_mJ_per_K2_per_mol_of_atoms": 2.47, "density_g_per_cm3": 8.79, "volume_Å3_per_atom": 12.46, "magnetic_order": "antiferromagnetic", "kind_of_order_is_decided_in_this_method": true, "net_moment_μB_per_formula_unit": 0.0, "dimensions_of_bonding": 3, "is_polar": false, "nearest_neighbours_Å": {"Cr–Ni": 2.59, "Cr–Ru": 2.59}, "neighbours": {"Cr": "4 Ni at 2.59 Å, 4 Ru at 2.59 Å and 4 Cr at 2.63 Å [cuboctahedron]", "Ni": "8 Cr at 2.59 Å and 4 Ru at 2.63 Å [cuboctahedron]", "Ru": "8 Cr at 2.59 Å and 4 Ni at 2.63 Å [cuboctahedron]"}, "shortest_distances_of_other_pairs_Å": {"Ni–Ni": 3.72, "Ru–Ru": 3.72}, "lowest_mixture_of_other_formulas": [{"formula": "Cr", "share_of_atoms": 0.5}, {"formula": "Ni", "share_of_atoms": 0.25}, {"formula": "Ru", "share_of_atoms": 0.25}], "energy_above_that_mixture_meV_per_atom": 83}, "structure": {"cell": {"a": 3.716, "c": 7.218}, "sites": [["Cr", "4d", 0, 0.5, 0.25], ["Ni", "2a", 0, 0, 0], ["Ru", "2b", 0, 0, 0.5]], "relaxed_in": "r²SCAN", "before_relaxation": {"source": "a calculated one from the Alexandria database", "space_group": "I4/mmm", "cell": {"a": 3.639, "c": 7.265}, "sites": [["Cr", "4d", 0, 0.5, 0.25], ["Ni", "2a", 0, 0, 0], ["Ru", "2b", 0, 0, 0.5]]}}, "run_times": {"relaxation_and_ground_state": ["The learned potential PET-OMat, first guess at the structure, which DFT may not use (4 atoms): 9 s on 4 vCPUs (AMD EPYC).", "r²SCAN single point, 22 runs: from 4 s (4 atoms, 200 k-points, spin-polarised) to 27 s (8 atoms, 864 k-points, spin-polarised) on 4 vCPUs, summing to 4.7 min.", "r²SCAN single point, 2 runs (8 atoms, 512 k-points, spin-polarised, light settings): 18 s each on 16 vCPUs (Intel Xeon).", "r²SCAN relaxation, 3 runs (4 atoms): from 10 s (800 k-points, 6 steps) to 27 s (800 k-points, spin-polarised, 10 steps) on 4 vCPUs (Intel Xeon), summing to 53 s.", "r²SCAN relaxation, 8 runs: from 9 s (8 atoms, 392 k-points, spin-polarised, 4 steps) to 26 s (8 atoms, 384 k-points, spin-polarised, 12 steps) on 16 vCPUs, summing to 2.2 min.", "r²SCAN single point, 2 runs (4 atoms, 864 k-points, spin-polarised, light settings): 22 to 36 s each on 4 vCPUs (Intel Xeon).", "r²SCAN single point with band energies (8 atoms, 968 k-points, bands at 205 k-points, spin-polarised): 12 s on 16 vCPUs (AMD EPYC).", "Together these used 74 vCPU-minutes."]}}